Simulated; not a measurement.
{"series": "Knocking Si, kicked with any ligands of its own, off Si(100)-(2×1), with one H on each dimer atom, along the normal, after a modification (3 in the cell, or 2.5 per nm²)", "what_changes": "the modifier, and with it the site", "about": "These values are gathered from the members' own records, and the series may have further members that aren't given here. A pair of members is compared in the methods that have both. The methods disagree on it if two put it in opposite orders, each by more than any stated margin, and it's otherwise too close to tell if one is within that margin. Signs are counted likewise. A percentage is null where the mean size is within the margin. Agreement between methods doesn't show that they're right.", "quantities": [{"quantity": "the least kick that takes it off, in eV", "methods_and_checks": ["Molecular dynamics in r²SCAN in VASP, on few k-points, with each threshold found to within 3%. Where surfaces are compared, each has one site, chosen for its few bonds to the host, and beside a foreign atom if any is. It needn't be the easiest site. A group's atoms all get the same velocity, and the threshold for a recoil of just one of them could be quite different. A sample was searched again in other functionals. Three thresholds in r²SCAN were checked against electron-beam damage. A threshold's largest part is the energy to free an atom, which was checked by 24 elements' cohesive energies, without zero-point or spin–orbit terms. In r²SCAN those are a mean of 0.36 eV (6%) off, and the differences between elements 0.51 eV (25%), of which 94% have the right sign. The three thresholds meet the marks that were set beforehand, but those differences miss theirs, of 20%, so a comparison between elemental solids is rough."], "members": [{"member": "added HCl: SiHCl₂ from atom 72, with 1 bond to Si", "r²SCAN": 4.2}, {"member": "added HF: SiF₃ from atom 68, with 1 bond to Si", "r²SCAN": 3.98}]}, {"quantity": "the frozen removal energy, in eV", "methods_and_checks": ["In VASP, on few k-points. The energy to take the kicked atoms far away with every atom frozen, theirs and the slab's, as single points on the r²SCAN structure. The slab and the free atoms are each neutral, and each the lowest that a few starting spins led to. The other methods start from r²SCAN's electronic states, and only rVV10 has long-range dispersion. Nothing relaxes, so it's more than a desorption energy. It can't be measured."], "members": [{"member": "added HCl: SiHCl₂ from atom 72, with 1 bond to Si", "r²SCAN": 2.9, "r²SCAN+rVV10": 3.16, "PBEsol": 2.98, "RPBE": 2.44, "HSE06": 2.87}, {"member": "added HF: SiF₃ from atom 68, with 1 bond to Si", "r²SCAN": 2.85, "r²SCAN+rVV10": 3.12, "PBEsol": 2.94, "RPBE": 2.19, "HSE06": 2.75}], "agreement": {"margin": 0.1, "all methods": {"on_each_member's_sign": {"agree": 2, "disagree": 0}, "on_each_pair's_order": {"agree": 0, "disagree": 0, "too_close_to_tell": 1}}, "r²SCAN+rVV10 against r²SCAN": {"on_each_member's_sign": {"agree": 2, "disagree": 0}, "on_each_pair's_order": {"agree": 0, "disagree": 0, "too_close_to_tell": 1}, "mean_difference": 0.265, "mean_absolute_difference_as_percent_of_the_mean_size": 9.2, "mean_absolute_difference_in_changes_between_members_as_percent_of_their_mean_size": null}, "PBEsol against r²SCAN": {"on_each_member's_sign": {"agree": 2, "disagree": 0}, "on_each_pair's_order": {"agree": 0, "disagree": 0, "too_close_to_tell": 1}, "mean_difference": 0.085, "mean_absolute_difference_as_percent_of_the_mean_size": 3.0, "mean_absolute_difference_in_changes_between_members_as_percent_of_their_mean_size": null}, "RPBE against r²SCAN": {"on_each_member's_sign": {"agree": 2, "disagree": 0}, "on_each_pair's_order": {"agree": 0, "disagree": 0, "too_close_to_tell": 1}, "mean_difference": -0.56, "mean_absolute_difference_as_percent_of_the_mean_size": 19.5, "mean_absolute_difference_in_changes_between_members_as_percent_of_their_mean_size": null}, "HSE06 against r²SCAN": {"on_each_member's_sign": {"agree": 2, "disagree": 0}, "on_each_pair's_order": {"agree": 0, "disagree": 0, "too_close_to_tell": 1}, "mean_difference": -0.065, "mean_absolute_difference_as_percent_of_the_mean_size": 2.3, "mean_absolute_difference_in_changes_between_members_as_percent_of_their_mean_size": null}}}]}